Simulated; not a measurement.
{"formula": "Rb2NaInI4", "space_group": "P2/m", "property": "refractive index and optical absorption", "method": {"name": "r²SCAN+rVV10 by independent particles, moved to HSE06's gap, without excitons, local fields, phonons or spin–orbit coupling", "program": "dft", "known_error": "In our tests on 54 crystals with direct gaps over 1.2 eV, it missed the refractive index measured below the gap by 3% on average, while Abbe numbers were about a quarter too high, and absorption near the edge was often only half the measured."}, "notes": ["If p, d or f levels of I form a band edge, spin–orbit coupling mixes them, which can brighten a weak or forbidden transition, though not one that parity forbids, and can shrink the spread between polarisations.", "The onsets share the error of HSE06's gap. In our tests on 31 oxides and halides of Zn, Cd, Ga, In, Ge, Sn or Sb, HSE06's gap was nearly always narrower than the measured one, by 0.55 eV on average.", "Coordinates of k are in the reciprocal axes of the conventional cell.", "The remaining notes are on the crystal's structure and ground state.", "The gap of a halide in r²SCAN+rVV10 is typically 25 to 35% too narrow, by our tests."], "caution": "Some of these results are doubtful; see the notes after them.", "structure": {"cell": {"a": 8.558, "b": 4.914, "c": 8.619, "beta": 109.07}, "sites": [["Rb", "1a", 0, 0, 0], ["Rb", "1f", 0, 0.5, 0.5], ["Na", "1e", 0.5, 0.5, 0], ["In", "1g", 0.5, 0, 0.5], ["I", "2m", 0.2783, 0, 0.7702], ["I", "2n", 0.2723, 0.5, 0.2446]], "relaxed_in": "r²SCAN+rVV10", "starting_structure": "a calculated one from the Alexandria database"}, "values": {"refractive_index_at_long_wavelengths": 1.93, "electronic_permittivity": 3.72, "refractive_index_at_589_nm": 2.01, "refractive_index_at_589_nm_by_polarisation": {"nearly perpendicular to the bc plane": 1.99, "along b": 2.01, "at 9° from c": 2.03}, "birefringence_at_long_wavelengths": 0.031, "birefringence_at_589_nm": 0.036, "abbe_number": 15, "onset_of_direct_absorption_at_1_per_μm_eV": 3.56, "onset_above_band_gap_eV": 0.18, "onset_of_direct_absorption_at_10_per_μm_eV": 3.94, "direct_absorption_at_589_nm_per_μm": 0, "efficiency_of_an_ideal_solar_cell_0.5_μm_thick_by_direct_absorption_percent": 1.0}, "ground_state": {"method": "r²SCAN+rVV10", "program": "dft", "energy_above_hull_meV_per_atom": 38, "magnetic_order": "none"}, "notes_on_the_results": {"notes": ["Every transition is moved up by 0.42 eV, which makes the least direct gap 3.53 eV, as in HSE06. The band gap in HSE06 is 3.39 eV, and without phonons nothing is absorbed between the two.", "The transition across r²SCAN+rVV10's least direct gap, at the zone-boundary point k = (0.5, 0, 0), is weak: its Kane energy 2|p|²/m is 0.97 eV, as a mean over polarisations. The first transition at that point whose mean Kane energy is 1 eV or more lies 1.26 eV higher.", "Some polarisation reaches 1 per μm at 3.54 eV, and at 3.83 eV all of them do, a spread of 0.30 eV. The first polarisation lies at 39° from a and the last along b, 90° apart.", "Up to 11 eV, the mean ε₂, smoothed by 0.1 eV, has peaks of 2.7 at 4.4 eV, 5.3 at 5.9 eV and 3.7 at 8.9 eV.", "Spin–orbit coupling, which is left out, narrows the least direct gap by 0.09 eV, and may move the onsets by as much."]}, "run_times": {"this_property": ["HSE06 single point with band energies (8 atoms, 45 k-points, bands at 8 k-points): 20 s on 16 vCPUs (Intel Xeon).", "r²SCAN+rVV10 single point with independent-particle optics (8 atoms, 54 k-points, 111 bands, k·p interpolation between the k-points): 62 s on 4 vCPUs (Intel Xeon).", "r²SCAN+rVV10 single point with independent-particle optics (8 atoms, 54 k-points, 1 k-point for the optics, 23 empty bands): 20 s on 4 vCPUs (AMD EPYC).", "Together these used 11 vCPU-minutes."]}}